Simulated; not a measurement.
{"formula": "SnMoF6", "space_group": "C2/m", "property": "magnetic ordering temperature, exchange couplings and magnons", "method": {"name": "r²SCAN+U (U = 2.7 eV on Mo) fit to collinear orders' energies, with a classical Monte Carlo", "program": "The DFT code and UppASD 6.0.2", "known_error": "On oxides and fluorides with a U it was mostly too low, and came within a quarter of the measured ordering temperature for 7 of 9 in our first test but only 1 of 11 in a second, where it gave 0.1 to 2 times the measured one, and it was far too high for a ferromagnetic iodide."}, "notes": ["These values belong to the calculated collinear order, which may well not be the real one, and another order would have others.", "The couplings are from the energies of collinear orders, with the relaxed crystal held. 18 runs were made, in cells of up to 32 atoms. The k-meshes have 16 to 36 points.", "The model leaves out anisotropy, which can hold a collinear order against a small gain.", "The Curie–Weiss temperature is much rougher than an ordering temperature, and can have the wrong sign where couplings compete.", "A coupling's neighbours are the number of such pairs that an atom of its first site has, on average.", "With the same couplings, quantum spins S would have mean-field and Curie–Weiss temperatures (S + 1)/S times as large as these classical ones.", "With a U the couplings and magnons may still be too strong. Classical spins order too low, which can hide that in the temperature.", "The values leave out spin–orbit coupling.", "The remaining notes are on the crystal's structure and ground state.", "The gap in r²SCAN+U may be too narrow, but a U on Mo or W can also open a gap in a crystal that is really a metal.", "r²SCAN+U can choose the wrong magnetic order, or give one to a crystal that really has none.", "With a U, an order of the d orbitals can distort a crystal far more than it really does."], "caution": "Some of these results are doubtful; see the notes after them.", "structure": {"cell": {"a": 10.063, "b": 6.146, "c": 5.895, "beta": 124.87}, "sites": [["Sn", "2a", 0, 0, 0], ["Mo", "2d", 0, 0.5, 0.5], ["F", "4i", 0.2717, 0, 0.1553], ["F", "8j", 0.0593, 0.2761, 0.3397]], "relaxed_in": "r²SCAN+U (U = 2.7 eV on Mo)", "starting_structure": "a calculated one, made by putting other elements into a structure from the Materials Project or the Crystallography Open Database and relaxing it with the learned potential PET-OMat"}, "values": {"curie_temperature_K": null, "mean_field_temperature_K": null, "curie_weiss_temperature_K": 0.072, "model_keeps_the_order": false, "magnon_bandwidth_meV": null, "mean_spins_with_what_they_induce_μB": {"Mo": 2.0}, "chief_couplings": [{"pair": "Mo–Mo", "distance_Å": 5.9, "neighbours": 6, "J_meV": 0.01}, {"pair": "Mo–Mo", "distance_Å": 5.97, "neighbours": 4, "J_meV": -0.02}, {"pair": "Mo–Mo", "distance_Å": 6.15, "neighbours": 2, "J_meV": 0.04}, {"pair": "Mo–Mo", "distance_Å": 8.26, "neighbours": 2, "J_meV": -0.01}, {"pair": "Mo–Mo", "distance_Å": 8.52, "neighbours": 4, "J_meV": -0.01}]}, "ground_state": {"method": "r²SCAN+U", "program": "dft", "energy_above_hull_meV_per_atom": 144, "magnetic_order": "ferromagnetic", "kind_of_order_is_decided_in_this_method": false}, "notes_on_the_results": {"notes": ["They are fitted to E = −Σ J e·e over pairs of unit vectors, so a positive J favours parallel spins. There are 6 couplings, out to 8.5 Å, which take in those of longer bonds. The fit misses the energies by 0.00 meV per spin, where those energies span 0.20 meV per spin. One of the orders lies 0.11 meV per spin below the calculated order.", "All of one atom's couplings add up to: Mo +0.02 meV.", "Cooled in UppASD, the model ends in another collinear order, 0.11 meV per spin below this order. That gain is 92.5% of the cooled state's energy. In that state the Mo–Mo pairs at 5.97 Å that are parallel in this order have a mean cosine of −1.00, and the Mo–Mo pairs at 8.26 Å that are parallel in this order have a mean cosine of −1.00.", "In a classical Monte Carlo (UppASD) the cooled state orders at 0.76 K, against 0.96 K in mean field. Since that state isn't the collinear order that was calculated, neither of its temperatures is given as a value.", "The remaining notes are on the crystal's structure and ground state.", "The crystal's relaxation moved far from the starting structure.", "The crystal's relaxation began in space group Fm-3m with 8 atoms in the primitive cell, and didn't keep that symmetry.", "The magnetic order is undecided, since the lowest states are too close to rank with confidence.", "The gap depends on the order: in r²SCAN+U and on the same k-points, another state, with opposed spins and no net moment, has a gap that is 0.13 eV wider."]}, "run_times": {"this_property": ["r²SCAN+U single point, 6 runs (16 atoms, spin-polarised): from 15 s to 19 s (both of those: 32 k-points) on 4 vCPUs (AMD EPYC), summing to 1.7 min.", "r²SCAN+U single point, 12 runs (spin-polarised): from 7 s (16 atoms, 32 k-points) to 19 s (32 atoms, 16 k-points) on 16 vCPUs (AMD EPYC), summing to 2.6 min.", "UppASD, classical Heisenberg Monte Carlo temperature scan with the model's ground state (1 spin and 9 couplings per cell, supercells of some thousands of spins): 22 s on 16 vCPUs (Intel Xeon).", "Together these used 54 vCPU-minutes."]}}